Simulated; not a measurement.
{"formula": "HfCuSi2", "space_group": "P4/nmm", "property": "surface energy and work function", "of": {"face": "(0 0 1)", "terminations": ["2 Cu, with Si at 1.53 Å beneath it as cut", "Si, with Hf at 0.86 Å beneath it as cut"]}, "method": {"name": "r²SCAN on a slab", "program": "dft", "known_error": "In our r²SCAN tests, work functions were 0.2 eV too low on average and up to 0.7 (37 faces of 16 crystals), and five elements' mean surface energies within 21% of measurement; compounds' are untested."}, "notes": ["The surface stress is rough: in our test on one face of a metal, it went from 0.8 to 1.9 N/m with the mesh and the thickness.", "The cut breaks 29.8 Cu–Si (2.39 Å) and 29.8 Hf–Cu (3.01 Å) bonds per nm², for the two new faces together.", "The slab's two sides differ, so its energy and stress are their means, and any pair of numbers is in the order of the terminations.", "The slab is bare and stoichiometric. A learned potential (PET-OMat) chose its cut and starting positions, from which r²SCAN relaxed it, with its middle held. A reconstruction may have been missed, and no other thickness was tried.", "The values leave out spin–orbit coupling."], "values": {"mean_surface_energy_J_per_m2": 2.07, "work_function_eV": [4.67, 4.19], "mean_tensile_surface_stress_averaged_over_directions_N_per_m": 1.1, "outer_atoms_move_out_from_slab_middle_A": [{"Cu": -0.08}, {"Si": -0.36}]}, "structure": {"origin_choice": 2, "cell": {"a": 3.661, "c": 8.991}, "sites": [["Hf", "2c", 0.25, 0.25, 0.2662], ["Cu", "2a", 0.75, 0.25, 0], ["Si", "2b", 0.75, 0.25, 0.5], ["Si", "2c", 0.25, 0.25, 0.8299]], "relaxed_in": "r²SCAN", "starting_structure": "a calculated one from the Materials Project", "slab": {"atoms": 16, "thickness_A": 18.0, "surface_cell": {"a": 3.66, "b": 3.66, "gamma": 90.0}}}, "ground_state": {"method": "r²SCAN", "program": "dft", "energy_above_hull_meV_per_atom": 8, "magnetic_order": "none"}, "run_times": {"this_property": ["The learned potential PET-OMat, first guess at the structure, which DFT may not use (8 atoms): 11 s on 4 vCPUs (AMD EPYC).", "The learned potential PET-OMat, screening and relaxations of candidate slabs, 4 runs (at most 112 atoms): from 24 s (1 face) to 2.5 min (12 faces) on 16 vCPUs, summing to 4.2 min.", "r²SCAN relaxation in a fixed cell (32 atoms, 40 k-points, cell with vacuum, 5 steps): 4 s on one H100 GPU.", "r²SCAN relaxation in a fixed cell, 2 runs (cell with vacuum): 16 s (16 atoms, 100 k-points, 4 steps) and 25 s (24 atoms, 50 k-points, 6 steps) on 16 vCPUs (AMD EPYC).", "r²SCAN single point, 5 runs: from 28 s (8 atoms, 1,800 k-points) to 2.8 min (32 atoms, 75 k-points, cell with vacuum) on 4 vCPUs, summing to 5.5 min.", "r²SCAN single point (24 atoms, 105 k-points, cell with vacuum): 35 s on 16 vCPUs (AMD EPYC).", "Together these used 1.8 vCPU-hours and 4 s of an H100.", "These runs were for 3 cuts of its faces together."]}}